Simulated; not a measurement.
{"formula": "CuH", "space_group": "P6_3mc", "property": "surface energy and band edges", "of": {"face": "(2 1 -3 0)", "termination": "CuH, with CuH at 0.31 Å beneath it as cut"}, "method": {"name": "r²SCAN on a slab, with HSE06 for the band edges that are marked so", "program": "dft", "known_error": "In our tests on ten faces, ionisation energies were on average 0.4 eV off in HSE06 and 0.8 in r²SCAN, and up to 1.1 and 1.7 too low (MgO), and seven faces' affinities 0.3 and 0.4 eV off on average, and up to 0.9 and 1.2; the surface energy is untested."}, "notes": ["The band edges are the crystal's own, and leave out the face's states in the gap.", "The slab is bare and stoichiometric. A learned potential (PET-OMat) chose its cut and starting positions, from which r²SCAN relaxed it, with its middle held. A reconstruction may have been missed."], "caution": "The crystal's structure or ground state is in some doubt; see the notes after the results.", "structure": {"cell": {"a": 2.83, "c": 4.539}, "sites": [["Cu", "2b", "1/3", "2/3", 0], ["H", "2b", "1/3", "2/3", 0.3802]], "relaxed_in": "r²SCAN", "starting_structure": "a measured one from the Crystallography Open Database", "slab": {"atoms": 72, "thickness_A": 16.7, "surface_cell": {"a": 4.54, "b": 7.49, "gamma": 90.0}}}, "values": {"surface_energy_J_per_m2": 0.52, "ionisation_energy_eV": 4.58, "electron_affinity_eV": 3.83, "ionisation_energy_hse06_eV": 5.04, "electron_affinity_hse06_eV": 3.55, "gap_at_face_eV": 0.62, "filled_surface_states_above_valence_top_eV": 0.12, "tensile_surface_stress_averaged_over_directions_N_per_m": 0.3, "outer_atoms_move_out_from_slab_middle_A": {"Cu": -0.4, "H": 0.17}}, "ground_state": {"method": "r²SCAN", "program": "dft", "energy_above_hull_meV_per_atom": 116, "magnetic_order": "none"}, "notes_on_the_results": {"notes": ["The cut breaks 17.7 Cu–H (1.72 Å) bonds per nm², besides 53.0 Cu–Cu (2.80 to 2.83 Å) contacts, for the two new faces together.", "The remaining notes are on the crystal's structure and ground state.", "Its volume ends 6% smaller than in the measured structure from which it began, which is beyond the usual error.", "Learned potentials relaxed some other structures of this formula and put them higher, and DFT didn't calculate them, so one may still be lower.", "At its size, the gap in r²SCAN is typically 20 to 40% too narrow, by our tests, and can be under half the real one."]}, "run_times": {"this_property": ["The learned potential PET-OMat, first guess at the structure, which DFT may not use (4 atoms): 13 s on 4 vCPUs (AMD EPYC).", "The learned potential PET-OMat, screening and relaxations of candidate slabs, 4 runs (at most 128 atoms): from 45 s (1 face) to 3.7 min (12 faces) on 16 vCPUs (AMD EPYC), summing to 8.0 min.", "r²SCAN single point, 4 runs: from 6 s (4 atoms, 800 k-points) to 27 s (32 atoms, 16 k-points, cell with vacuum) on 4 vCPUs (Intel Xeon), summing to 74 s.", "r²SCAN single point, 5 runs (cell with vacuum): from 8 s (20 atoms, 400 k-points) to 72 s (72 atoms, 28 k-points) on 16 vCPUs, summing to 2.0 min.", "r²SCAN single point, 7 runs: from 4 s (4 atoms, 1,008 k-points) to 1.7 min (28 atoms, 70 k-points, cell with vacuum) on 4 vCPUs, summing to 4.1 min.", "r²SCAN relaxation in a fixed cell, 2 runs (cell with vacuum, 5 steps): 30 s (28 atoms, 40 k-points) and 66 s (32 atoms, 25 k-points) on 4 vCPUs.", "r²SCAN relaxation in a fixed cell (48 atoms, 15 k-points, cell with vacuum, 6 steps): 4 s on one H100 GPU.", "r²SCAN relaxation in a fixed cell, 3 runs (cell with vacuum): from 24 s (48 atoms, 25 k-points, 2 steps) to 40 s (40 atoms, 40 k-points, 5 steps) on 16 vCPUs (Intel Xeon), summing to 1.7 min.", "r²SCAN single point with band energies, 3 runs (cell with vacuum): from 40 s (40 atoms, 70 k-points, bands at 43 k-points) to 79 s (48 atoms, 42 k-points, bands at 28 k-points) on 16 vCPUs, summing to 2.9 min.", "r²SCAN single point with band energies, 2 runs (4 atoms, bands at 1 k-point): 5 s (600 k-points) and 5 s (700 k-points) on 4 vCPUs (Intel Xeon).", "HSE06 single point with band energies (4 atoms, 600 k-points, bands at 3 k-points): 8 s on 16 vCPUs (AMD EPYC).", "HSE06 single point, 3 runs (cell with vacuum): from 53 s (28 atoms, 24 k-points) to 2.2 min (32 atoms, 16 k-points) on 16 vCPUs, summing to 4.4 min.", "Together these used 5.6 vCPU-hours and 4 s of an H100.", "These runs were for 4 cuts of its faces together."]}}